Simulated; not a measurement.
{"step": "AlH(N(CH3)3)* → AlH* + N(CH3)3*", "face": "γ-TiAl(110)", "about": "Part of a network of reactions for the thermal atomic layer deposition of TiAl on itself. The slab was cut from the crystal at rev-vdW-DF2's lattice (a = 2.808, c = 4.064 Å), and is 8.4 Å thick, with its lowest 57% of atoms held and Al outermost. Its indices are those of the usual four-atom cell, whose a is √2 times that one. In rev-vdW-DF2 it had the lowest surface energy, by only 1 to 3%, of 8 endings of 5 low-index faces that aren't polar, each in its smallest cell, at chemical potentials midway between those of the film's equilibria with its two neighbouring solids. In rev-vdW-DF2's tests of this slab with Cl, CO and an adatom, a finer k-mesh than the energies' moved an energy of adsorption by up to 0.02 eV (1.3%), a wider cell (where the site was the same) by 0.02 eV (1.4%), and more held layers by 0.09 eV (6.0%), where the percentages are of those energies' mean size. The film is taken to be this form of the crystal, though it may grow in another, or be amorphous. The clean slab has no moment in rev-vdW-DF2, but r²SCAN+rVV10 has a magnetic state that is 5 meV an atom lower, which isn't used.", "method": "Plane-wave PAW DFT in our DFT code. rev-vdW-DF2 made the structures and vibrations, from starts that learned potentials proposed, and r²SCAN+rVV10, optB88-vdW and RPBE are single points on those structures. optB88-vdW is close kin to rev-vdW-DF2, so their agreement shows little, and RPBE has no dispersion, so it binds large fragments too weakly. A star marks what is adsorbed. Each fragment is alone in its cell on a clean face, where a film that grows is crowded and rough. Energies are electronic, with no zero-point energy unless they say so. The slab is Al48Ti36, with its lowest 48 atoms held, in a cell of 1.37 nm² by 27.5 Å, with a dipole correction. Its k-mesh is 2×2 shifted for structures and 3×3 for energies, which are extrapolated from a Gaussian smearing of 0.2 eV. Each energy had a search for lower electronic states. rev-vdW-DF2's also tested for a magnet, and the other methods have spin only where it found one. Wavenumbers are with the slab held still, so by the reduced mass the stretch of a bond to one of its atoms is too low, by up to about half where that atom is much the lighter. Reactants and products are each at their lowest found, and apart, from runs that aren't among those timed here. Atoms count as bonded within 1.22 times the sum of their covalent radii plus 0.1 Å, and hollows of different stacking aren't told apart.", "search": "The learned potential PET-MAD began 18 scans and 40 guesses with the bonds half made, and refined the lowest, which it also tried at 24 other places. Another learned potential climbed from 32 copies of the lowest tops. DFT tried 4 of the lowest paths, and a lower one may exist. Moves between sites and conformers are taken to be faster than the step. One calculator jumped between all these structures, which is the likely cause of any warning on its trajectory's energy.", "known_errors": ["Against 15 barriers of small molecules on Ru, Rh, Ir and NiAl, derived from measurements (three are those of functionals that match molecular beams, one of them RPBE), the mean absolute error was 0.41 eV (46% of the mean size) in rev-vdW-DF2, 0.50 (55%) in r²SCAN+rVV10, 0.35 (39%) in optB88-vdW and 0.16 (18%) in RPBE. On average rev-vdW-DF2 put the 7 from the gas 0.56 eV (77%) too low, the 5 splittings on the surface 0.29 eV (31%) too low and the 3 recombinations 0.28 eV (22%) too high. In rev-vdW-DF2, 29 differences between them of over 0.2 eV (0.87 on average) were 58% off, and 86% had the right sign. So rev-vdW-DF2 missed our pass mark (0.2 eV and 25%, with differences under 50% off and 85% right in sign). RPBE met it. Trends between faces are barely tested. No measured case had a halogen, a precursor or a large ligand, or was on Mo or a silicide.", "In all 26 whole reactions that were checked against tabulated enthalpies (of metal halides, carbonyls and RuO₄), all four methods put the way from the gaseous precursor to the film too far uphill, by a mean 1.6 to 1.9 eV a molecule (47% to 57% of the mean size). Their spread doesn't show this error, and how it's shared among the steps is unknown.", "A random 162 steps were searched again on PET-MAD alone, about three times as hard and from another seed. In rev-vdW-DF2 its top was over 0.1 eV lower (about 14% of a typical barrier) in 24, and that much higher in 11. Only 10 of the lower ones were converged saddles that lead to the products, and those were at most 0.5 eV lower.", "As a test of the program alone, VASP made r²SCAN+rVV10 single points on the same structures for 1099 steps of smaller fragments without spin. Its barriers differed from our DFT code's by a mean 0.004 eV (0.6% of their mean size), and by at most 0.03."], "outcome": "The top is a saddle that was converged on DFT's forces, with a negative curvature along its mode. DFT relaxations from its two sides gave the structures before and after it. Those could stop at 0.05 eV/Å, so either may be a shelf and no true minimum.", "top_above_the_reactants_eV": {"rev-vdW-DF2": 0.37, "r²SCAN+rVV10": 0.49, "optB88-vdW": 0.34, "RPBE": 0.27, "range": "0.22 eV, 60% of their mean size (0.15 eV without RPBE)"}, "reaction_energy_eV": {"rev-vdW-DF2": -0.25, "r²SCAN+rVV10": -0.2, "optB88-vdW": -0.27, "RPBE": -0.21, "range": "0.07 eV, 30% of their mean size (0.07 eV without RPBE)", "signs": "agree"}, "rates": {"about": "By transition-state theory, at kT/h over the highest in free energy of the top and the two sides, with no tunnelling, diffusion or count of equivalent paths. Where two fragments meet, a constant is per site, and is to be multiplied by both coverages. The adsorbate's atoms vibrate harmonically on a rigid slab, with imaginary modes and those under 50 cm⁻¹ raised to that, which understates the entropy of what is loosely bound.", "°C": [200, 300, 400], "forward": {"rev-vdW-DF2_zero_point_change_to_the_top_eV": -0.05, "rev-vdW-DF2_prefactor_over_the_top_at_300_°C_per_s": "1.6e+13", "log10_rate_constant_per_s": {"rev-vdW-DF2": [9.8, 10.4, 10.9], "r²SCAN+rVV10": [8.4, 9.3, 10.0], "optB88-vdW": [10.0, 10.6, 11.1], "RPBE": [10.8, 11.3, 11.6], "range": [2.4, 2.0, 1.6], "range_without_RPBE": [1.6, 1.3, 1.1]}}, "backward": {"rev-vdW-DF2_zero_point_change_to_the_top_eV": -0.01, "rev-vdW-DF2_prefactor_over_the_top_at_300_°C_per_s": "6.3e+12", "log10_rate_constant_per_s": {"rev-vdW-DF2": [6.3, 7.5, 8.3], "r²SCAN+rVV10": [5.6, 6.9, 7.8], "optB88-vdW": [6.4, 7.5, 8.3], "RPBE": [7.8, 8.7, 9.3], "range": [2.2, 1.8, 1.5], "range_without_RPBE": [0.8, 0.6, 0.5]}}}, "in_rev-vdW-DF2": {"apart": {"AlH(N(CH3)3)*": "Al to 4 Al and 1 Ti; H to 1 Al", "AlH*": "Al to 4 Al and 1 Ti", "N(CH3)3*": "N to 1 Al"}, "along_the_path": {"before": {"eV_against_the_top_on_the_structures_mesh": -0.37, "parting_Al1–N6_Å": 2.09, "bonded": "Al to 4 Al and 1 Ti; H to 1 Al"}, "top": {"eV_against_the_top_on_the_structures_mesh": 0.0, "parting_Al1–N6_Å": 2.86, "bonded": "Al to 4 Al and 1 Ti"}, "after": {"eV_against_the_top_on_the_structures_mesh": -0.67, "parting_Al1–N6_Å": 4.82, "bonded": "Al to 4 Al and 1 Ti; N to 1 Al"}}, "at_the_top": {"bonds_to_the_slab_Å": {"Al1–Ti(s)": [2.6], "Al1–Al(s)": [2.81, 2.81, 2.89, 2.9]}, "own_bonds_Å": {"C2–N6": 1.47, "N6–C7": 1.47, "N6–C11": 1.47, "Al1–H15": 1.6}, "bader_charge_e": -0.11, "bader_charges_e": {"Al1": 0.61, "C2": 0.3, "N6": -0.99, "C7": 0.31, "C11": 0.31}, "work_function_eV": {"clean": 4.29, "with_it": 3.79}, "d_band_centre_of_the_bonded_atoms_when_clean_eV": 1.13, "largest_move_of_a_slab_atom_Å": 0.12, "wavenumbers_cm-1": "29i 38 54 78 82 139 150 182 265 271 291 307 396 407 419 430 623 809 1009 1011 1031 1080 1081 1179 1242 1245 1385 1387 1422 1424 1427 1434 1451 1453 1456 1809 2853 2861 2868 2966 2972 2973 3009 3020 3031", "structure_Å": "Al1 0.00 0.00 1.25; C2 -3.18 -1.44 3.09; H3 -3.65 -1.63 4.08; H4 -3.16 -2.38 2.52; H5 -3.80 -0.71 2.54; N6 -1.82 -0.91 3.25; C7 -1.88 0.33 4.03; H8 -0.87 0.73 4.17; H9 -2.33 0.15 5.03; H10 -2.49 1.07 3.50; C11 -0.97 -1.91 3.91; H12 -1.37 -2.18 4.91; H13 0.04 -1.50 4.03; H14 -0.93 -2.81 3.29; H15 0.65 0.30 2.68; Ti(s) 0.08 0.00 -1.35; Al(s) 2.20 -1.38 -0.02; Al(s) -2.07 -1.39 -0.04; Al(s) 2.19 1.40 -0.03; Al(s) -2.09 1.41 -0.01"}}, "run_times": ["a search for a fragment's poses with the learned potential PET-MAD (99 atoms): 731 s on 16 vCPUs (AMD EPYC).", "a search for a step's saddles with the learned potential PET-MAD (99 atoms): 1,287 s on 16 vCPUs (AMD EPYC).", "rev-vdW-DF2 search for a saddle and its ends in our DFT code, with the learned potential PET-MAD choosing the steps, 2 runs (99 atoms): 500 to 1,073 s each on 16 vCPUs (AMD EPYC).", "rev-vdW-DF2 relaxation of a slab in our DFT code (84 atoms): 24 s on 16 vCPUs (AMD EPYC).", "rev-vdW-DF2 single point on a slab in our DFT code, with a search for lower electronic states, 3 runs (84 to 99 atoms): 22 to 385 s each on 16 vCPUs (AMD EPYC).", "r²SCAN+rVV10 single point on a slab in our DFT code, with a search for lower electronic states, 2 runs (84 to 99 atoms): 122 to 206 s each on 16 vCPUs (AMD EPYC).", "optB88-vdW single point on a slab in our DFT code, with a search for lower electronic states, 2 runs (84 to 99 atoms): 37 to 56 s each on 16 vCPUs (AMD EPYC).", "RPBE single point on a slab in our DFT code, with a search for lower electronic states, 2 runs (84 to 99 atoms): 27 to 37 s each on 16 vCPUs (AMD EPYC).", "searches for saddles and their ends with a learned potential, and not DFT (99 atoms): 42 s on one shared H100.", "rev-vdW-DF2 force constants of an adsorbate by finite differences in our DFT code, 3 runs (99 atoms): 437 to 623 s each on 16 vCPUs (AMD EPYC, Intel Xeon)."]}